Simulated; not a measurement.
{"formula": "Li2Al2Si3O10·2H2O", "space_group": "Fdd2", "property": "dielectric response", "method": {"name": "r²SCAN perturbation theory, at 0 K", "program": "dft"}, "notes": ["Harmonic stretches of bonds to H lie several per cent above the real ones.", "Any group that turns in the real crystal, and would add to the static permittivity, is held here in one orientation.", "The indices and the reflectance, at normal incidence, hold well below the gap and above the vibrations, and the polarisability is by Clausius and Mossotti's relation. A single permittivity is a mean over directions, and the single index and the reflectance follow from the mean electronic permittivity. The principal indices are listed lowest first, and the birefringence is their spread.", "Tensors have x along a and y in the plane of a and b, and a Born tensor is that of the atom at its site's listed position, with a row for each direction of the field. An element's sites are numbered in the structure's order.", "The listed frequencies are harmonic, at Γ and transverse, with each degenerate set given once. Stability away from Γ wasn't calculated.", "The static permittivity is for a cell that keeps its shape, so it leaves out any part from a piezoelectric strain.", "The remaining notes are on the crystal's structure and ground state.", "The gap in r²SCAN is typically 20 to 30% too narrow, by our tests."], "values": {"static_permittivity": 6.08, "electronic_permittivity": 2.26, "ionic_permittivity": 3.82, "refractive_index": 1.5, "principal_refractive_indices": [1.496, 1.505, 1.506], "birefringence": 0.01, "reflectance_below_the_gap": 0.04, "electronic_polarisability_Å3_per_formula_unit": 18.6, "static_permittivity_tensor": [[4.89, 0, 0], [0, 6.62, 0], [0, 0, 6.73]], "electronic_permittivity_tensor": [[2.24, 0, 0], [0, 2.26, 0], [0, 0, 2.27]], "born_charges_e": [{"site": "Li", "mean": 1.12, "tensor": [[1.19, 0.11, 0.13], [0.12, 1.16, 0.03], [0.11, 0.03, 1.01]]}, {"site": "Al", "mean": 2.59, "tensor": [[2.45, -0.37, -0.09], [-0.14, 2.68, -0.04], [0.03, 0.02, 2.63]]}, {"site": "H1", "mean": 0.55, "tensor": [[0.3, -0.19, -0.04], [-0.18, 0.77, 0.28], [-0.04, 0.26, 0.58]]}, {"site": "H2", "mean": 0.43, "tensor": [[0.45, -0.17, -0.1], [-0.15, 0.31, 0.01], [-0.1, 0.02, 0.54]]}, {"site": "Si1", "mean": 3.04, "tensor": [[2.81, -0.17, 0], [0.26, 2.82, 0], [0, 0, 3.49]]}, {"site": "Si2", "mean": 3.0, "tensor": [[3.08, 0.2, -0.09], [0.36, 2.89, 0.15], [-0.01, 0, 3.04]]}, {"site": "O1", "mean": -1.68, "tensor": [[-1.09, 0.28, -0.16], [0.18, -1.85, 0.31], [-0.21, 0.44, -2.1]]}, {"site": "O2", "mean": -0.93, "tensor": [[-0.77, 0.18, -0.01], [0.16, -0.95, -0.06], [0, -0.06, -1.06]]}, {"site": "O3", "mean": -1.65, "tensor": [[-1.89, 0.32, -0.44], [0.25, -1.63, 0.1], [-0.49, 0.16, -1.43]]}, {"site": "O4", "mean": -1.65, "tensor": [[-1.92, 0.59, 0.15], [0.57, -1.82, -0.04], [0.12, -0.04, -1.2]]}, {"site": "O5", "mean": -1.66, "tensor": [[-1.69, -0.22, 0.57], [-0.31, -1.07, 0.27], [0.65, 0.28, -2.23]]}, {"site": "O6", "mean": -1.65, "tensor": [[-1.51, -0.11, -0.02], [-0.21, -1.9, -0.54], [-0.1, -0.57, -1.53]]}], "infrared_active_frequencies_cm-1": [67, 85, 100, 111, 116, 118, 128, 129, 138, 140, 150, 153, 154, 158, 160, 168, 180, 185, 190, 195, 203, 209, 213, 215, 242, 246, 252, 267, 275, 293, 295, 297, 301, 308, 320, 322, 329, 334, 335, 346, 347, 360, 362, 367, 410, 414, 416, 422, 438, 445, 452, 456, 463, 485, 496, 497, 541, 565, 589, 590, 597, 616, 618, 631, 637, 679, 703, 713, 719, 727, 739, 741, 765, 770, 793, 799, 803, 957, 964, 978, 991, 994, 995, 999, 1019, 1022, 1049, 1076, 1078, 1092, 1102, 1106, 1625, 1628, 1630, 3473, 3474, 3481, 3729, 3729, 3730], "permittivity_that_each_adds": [0.16, 0.0, 0.05, 0.07, 0.37, 0.12, 0.03, 0.17, 0.16, 0.0, 0.0, 0.12, 0.0, 0.01, 0.0, 0.06, 0.0, 0.06, 0.0, 0.02, 0.0, 0.06, 0.16, 0.05, 0.01, 0.01, 0.0, 0.01, 0.01, 0.09, 0.0, 0.03, 0.02, 0.07, 0.03, 0.03, 0.02, 0.06, 0.05, 0.09, 0.0, 0.01, 0.25, 0.01, 0.02, 0.02, 0.22, 0.05, 0.06, 0.01, 0.0, 0.01, 0.13, 0.01, 0.0, 0.07, 0.0, 0.0, 0.02, 0.06, 0.04, 0.02, 0.02, 0.03, 0.02, 0.01, 0.03, 0.01, 0.01, 0.0, 0.0, 0.0, 0.01, 0.0, 0.0, 0.01, 0.0, 0.09, 0.02, 0.0, 0.06, 0.03, 0.08, 0.01, 0.02, 0.04, 0.02, 0.0, 0.02, 0.01, 0.01, 0.0, 0.0, 0.0, 0.0, 0.0, 0.01, 0.0, 0.0, 0.0, 0.0], "other_optical_frequencies_cm-1": [85, 100, 132, 135, 158, 180, 193, 216, 261, 277, 285, 303, 323, 345, 392, 413, 418, 466, 492, 545, 586, 602, 667, 716, 784, 790, 966, 992, 1054, 1084, 1105, 1637, 3490, 3736], "highest_polar_longitudinal_frequency_cm-1": 3735}, "structure": {"cell": {"a": 17.453, "b": 18.71, "c": 6.459}, "sites": [["Li", "16b", 0.0294, 0.2051, 0], ["Al", "16b", 0.0362, 0.4074, 0.266], ["H", "16b", 0.0311, 0.3473, 0.8466], ["H", "16b", 0.0908, 0.3043, 0.7181], ["Si", "8a", 0, 0, 0.3795], ["Si", "16b", 0.1035, 0.0334, 0.0099], ["O", "16b", 0.0083, 0.428, 0.0146], ["O", "16b", 0.0387, 0.3028, 0.7694], ["O", "16b", 0.0428, 0.0929, 0.9316], ["O", "16b", 0.0628, 0.3182, 0.2852], ["O", "16b", 0.0771, 0.0054, 0.2387], ["O", "16b", 0.1082, 0.4663, 0.3507]], "relaxed_in": "r²SCAN", "starting_structure": "a calculated one from the Open Quantum Materials Database"}, "ground_state": {"method": "r²SCAN", "program": "dft", "energy_above_hull_meV_per_atom": 16, "magnetic_order": "none"}, "notes_on_the_results": {"notes": ["Of the 3.82 that the ions add to the mean permittivity, 0.37 comes from the vibration at 116 cm⁻¹ (kinetic energy 71% O and 17% Li). The lowest vibration that adds 0.1 or more is at 67 cm⁻¹ (80% O and 10% Si), and adds 0.16. The polar vibrations' mean frequency, weighted by what each adds and taken over inverse squares, is 170 cm⁻¹.", "The lowest optical vibration's kinetic energy is 80% O and 10% Si, and the highest one's 94% H."], "on_the_method": {"known_error": "In our tests against measurements, in r²SCAN, electronic permittivities of main-group and closed-shell compounds were typically 4% too high (65 crystals), and static ones under 20 were 4% off (85, mostly measured at room temperature), but no tested crystal was molecular or hydrogen-bonded."}}, "run_times": {"this_property": ["r²SCAN DFPT Γ-point phonons, permittivity and Born charges with their ground state (46 atoms, 24 k-points, further k-points of its own for the field's response): 5.0 min on 16 vCPUs (Intel Xeon)."]}}